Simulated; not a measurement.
{"formula": "NbO(PO4)", "space_group": "Pna2_1", "property": "band gap under pressure", "method": {"name": "r²SCAN, from cells of slightly less and more volume with the shape and atoms relaxed, at 0 K", "program": "dft", "known_error": "In our tests of r²SCAN on nine mostly stiff crystals without moments, the gap's dE/d ln V was on average 1.0 eV from the measured one and its dE/dP 7 meV per GPa, though a soft crystal's error per GPa can be many times that."}, "notes": ["The remaining notes are on the crystal's structure and ground state.", "The gap in r²SCAN is typically 20 to 30% too narrow, by our tests."], "caution": "Some of these results are doubtful; see the notes after them.", "structure": {"cell": {"a": 11.329, "b": 6.703, "c": 5.35}, "sites": [["Nb", "4a", 0.0624, 0.1676, 0], ["P", "4a", 0.154, 0.4716, 0.4895], ["O", "4a", 0.005, 0.017, 0.2723], ["O", "4a", 0.082, 0.6652, 0.5008], ["O", "4a", 0.1221, 0.3363, 0.7078], ["O", "4a", 0.1329, 0.3696, 0.2394], ["O", "4a", 0.2147, 0.0272, 0.0063]], "relaxed_in": "r²SCAN", "starting_structure": "a calculated one from the Materials Project"}, "values": {"gap_slope_with_pressure_meV_per_GPa": null, "gap_slope_with_log_volume_eV": null, "least_direct_gap_slope_with_log_volume_eV": null, "hydrostatic_bulk_modulus_GPa": null}, "ground_state": {"method": "r²SCAN", "program": "dft", "energy_above_hull_meV_per_atom": 0, "band_gap_eV": 2.9, "magnetic_order": "none"}, "notes_on_the_results": {"notes": ["Under pressure the structure rearranges, with atoms moving by up to 0.19 Å, so the numbers that follow may be far off, and don't count as results. With 2% less and more volume (steps of 0.02 in ln V), and the shape and atoms relaxed, the pressure changes by +1.11 and −1.79 GPa, which is a bulk modulus of 72.5 GPa. Each 1% of volume changes a by 0.16%, b by 0.39% and c by 0.44%. The r²SCAN gap changes by +200 meV when squeezed and by −169 meV when stretched. Those make no single slope. The squeezed side alone gives a dE/d ln V of −9.99 eV and the stretched side −8.43, and neither counts as a result. The least direct gap changes by +224 meV when squeezed and by −172 meV when stretched. Those make no single slope. The squeezed side alone gives a dE/d ln V of −11.19 eV and the stretched side −8.60, and neither counts as a result.", "Its elastic constants didn't settle whether the structure is mechanically stable, and these results are for it with its symmetry kept."]}, "run_times": {"this_property": ["r²SCAN relaxation in a fixed cell, 8 runs (28 atoms, 108 k-points): from 25 s (2 steps) to 75 s (8 steps) on 16 vCPUs (AMD EPYC), summing to 8.0 min.", "r²SCAN single point with band energies, 3 runs (28 atoms, 24 k-points): from 14 s (bands at 28 k-points) to 16 s (bands at 29 k-points) on 16 vCPUs (AMD EPYC), summing to 45 s.", "Together these used 2.3 vCPU-hours."]}}